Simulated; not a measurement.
{"fragment": "CH3CH2CH3", "formula": "C3H8", "face": "Al₃Sc(111)", "about": "Part of a network of reactions for the thermal atomic layer deposition of Al3Sc on itself. The slab was cut from the crystal at rev-vdW-DF2's lattice (a = 4.094 Å), and is 7.3 Å thick, with its lowest 50% of atoms held and Al and Sc outermost. In rev-vdW-DF2 it had the lowest surface energy of 9 endings of 5 low-index faces that aren't polar, each in its smallest cell, at chemical potentials midway between those of the film's equilibria with its two neighbouring solids. In rev-vdW-DF2's tests of this slab with Cl, CO and an adatom, a finer k-mesh than the energies' moved an energy of adsorption by up to 0.03 eV (2.3%), a wider cell (where the site was the same) by 0.04 eV (2.8%), and more held layers by 0.11 eV (7.6%), where the percentages are of those energies' mean size.", "method": "Plane-wave PAW DFT. rev-vdW-DF2 made the structures and vibrations, from starts that learned potentials proposed, and r²SCAN+rVV10, optB88-vdW and RPBE are single points on those structures. optB88-vdW is close kin to rev-vdW-DF2, so their agreement shows little, and RPBE has no dispersion, so it binds large fragments too weakly. A star marks what is adsorbed. Each fragment is alone in its cell on a clean face, where a film that grows is crowded and rough. Energies are electronic, with no zero-point energy unless they say so. The slab is Al48Sc16, with its lowest 32 atoms held, in a cell of 1.16 nm² by 25 Å, with a dipole correction. Its k-mesh is 2×2 shifted for structures and 3×3 shifted for energies, which are extrapolated from a Gaussian smearing of 0.2 eV. Each energy had a search for lower electronic states. rev-vdW-DF2's also tested for a magnet, and the other methods have spin only where it found one. Free molecules and solids were relaxed in rev-vdW-DF2 too, in cells and meshes of their own, and each method has one cutoff for them and the slab. Atoms count as bonded within 1.22 times the sum of their covalent radii plus 0.1 Å, and hollows of different stacking aren't told apart. Wavenumbers are with the slab held still, so by the reduced mass the stretch of a bond to one of its atoms is too low, by up to about half where that atom is much the lighter.", "search": "The learned potential PET-MAD relaxed 112 starts, which were made by docking it at random sites. It then tried 64 changes to the lowest. Another learned potential relaxed 144 more starts. DFT relaxed 5 of the proposed structures.", "known_errors": ["Against 9 binding energies of H, O and small molecules on Ru, Rh and Ir, derived from measurements, the mean absolute error was 0.33 eV (29% of the mean size) in rev-vdW-DF2, 0.49 (43%) in r²SCAN+rVV10, 0.33 (29%) in optB88-vdW and 0.29 (25%) in RPBE. In rev-vdW-DF2, all of them were too strong. RPBE's error is mostly that of NH₃ and two alkanes, which it binds too weakly or not at all. In rev-vdW-DF2, 7 differences between them of over 0.2 eV (0.61 on average) were 25% off, and 100% had the right sign. So rev-vdW-DF2 missed our pass mark (0.2 eV and 25%, with differences under 50% off and 85% right in sign). Trends between faces are barely tested. No measured case had a halogen, a precursor or a large ligand, or was on Mo or a compound.", "A random 75 early fragments were searched again, about three times as hard and from another seed. In rev-vdW-DF2 that found a state over 0.1 eV lower (3% of a mean formation energy) in 6 of them, by at most 0.8 eV. The larger ones among them had had about 50 to 65 starts on PET-MAD, where later ones have 112."], "adsorption_energy_eV": {"reaction": "CH3CH2CH3(g) → CH3CH2CH3*", "rev-vdW-DF2": -0.39, "r²SCAN+rVV10": -0.4, "optB88-vdW": -0.44, "RPBE": 0.14, "range": "0.58 eV, 169% of their mean size (0.05 eV without RPBE)", "signs": "differ, but only by RPBE's"}, "formation_energy_eV": {"reaction": "3 CH4(g) → CH3CH2CH3* + 2 H2(g)", "rev-vdW-DF2": 0.94, "r²SCAN+rVV10": 1.11, "optB88-vdW": 0.9, "RPBE": 1.74, "range": "0.84 eV, 72% of their mean size (0.21 eV without RPBE)", "signs": "agree"}, "desorption": {"about": "Whole, by detailed balance with an ideal gas, assuming that every collision sticks with no barrier, on 15 sites a nm². It may react sooner. The adsorbate's atoms vibrate harmonically on a rigid slab, with imaginary modes and those under 50 cm⁻¹ raised to that, which understates the entropy of what is loosely bound.", "°C": [200, 300, 400], "rev-vdW-DF2_zero_point_change_on_adsorbing_eV": 0.0, "free_energy_of_adsorption_at_10_Pa_eV": {"rev-vdW-DF2": [0.7, 0.91, 1.13], "r²SCAN+rVV10": [0.69, 0.91, 1.12], "optB88-vdW": [0.65, 0.86, 1.08]}, "log10_rate_constant_per_s": {"rev-vdW-DF2": [11.5, 12.1, 12.4], "r²SCAN+rVV10": [11.4, 12.0, 12.4], "optB88-vdW": [11.0, 11.6, 12.1], "range": [0.5, 0.5, 0.3]}, "unbound_at_this_structure_or_too_weakly_bound_for_a_rate_in": ["RPBE"]}, "in_rev-vdW-DF2": {"bonded": "no bond to the slab", "bonds_to_the_slab_Å": "none, and the nearest contact is 2.46 Å", "own_bonds_Å": {"C1–C5": 1.53, "C5–C8": 1.53}, "bader_charge_e": -0.09, "bader_charges_e": {"C1": 0.03, "C5": 0.01, "C8": 0.03}, "work_function_eV": {"clean": 4.43, "with_it": 4.13}, "largest_move_of_a_slab_atom_Å": 0.1, "wavenumbers_cm-1": "23 39 40 84 110 111 199 266 368 793 860 878 896 1035 1142 1193 1232 1263 1349 1370 1432 1435 1442 1451 1476 2765 2793 2931 2934 2998 2999 3001 3002", "poses_and_their_eV_above_it_on_the_structures_mesh": [["no bond to the slab", 0.0], ["no bond to the slab", 0.03]], "structure_Å": "C1 0.00 0.00 3.67; H2 0.87 -0.14 4.33; H3 -0.09 -0.89 3.03; H4 -0.90 0.06 4.31; C5 0.16 1.27 2.85; H6 1.06 1.17 2.20; H7 -0.74 1.38 2.18; C8 0.29 2.54 3.68; H9 1.17 2.48 4.34; H10 0.40 3.43 3.05; H11 -0.60 2.68 4.32"}, "run_times": ["a search for a fragment's poses with the learned potential PET-MAD (75 atoms): 572 s on 16 vCPUs (AMD EPYC).", "relaxations with a learned potential, and not DFT (75 atoms): 22 s on one shared H100.", "rev-vdW-DF2 relaxation of a slab, 6 runs (64 to 75 atoms): 17 to 249 s each on 16 vCPUs (AMD EPYC).", "rev-vdW-DF2 single point on a slab, with a search for lower electronic states, 3 runs (64 to 75 atoms): 14 to 205 s each on 16 vCPUs (AMD EPYC).", "r²SCAN+rVV10 single point on a slab, with a search for lower electronic states, 2 runs (64 to 75 atoms): 59 to 120 s each on 16 vCPUs (AMD EPYC).", "optB88-vdW single point on a slab, with a search for lower electronic states, 2 runs (64 to 75 atoms): 23 to 44 s each on 16 vCPUs (AMD EPYC).", "RPBE single point on a slab, with a search for lower electronic states, 2 runs (64 to 75 atoms): 12 to 29 s each on 16 vCPUs (AMD EPYC).", "rev-vdW-DF2 force constants of an adsorbate by finite differences in the DFT code, 2 runs (75 atoms): 336 to 338 s each on 16 vCPUs (AMD EPYC)."]}